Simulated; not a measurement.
{"formula": "FePdPt2", "space_group": "R3m", "property": "electric field gradients and quadrupole couplings", "method": {"name": "r²SCAN", "program": "our DFT code", "known_error": "These runs use our DFT code's usual PAW data, as the ground state did."}, "notes": ["The gradients are for atoms at rest. Vzz is the tensor's principal value of largest size. A coupling is the size of eQVzz/h, for the isotope's tabulated quadrupole moment Q (Stone, IAEA, INDC(NDS)-0833, 2021). A site's number counts its element's sites in the structure's order.", "Spin–orbit coupling is left out, which can move the gradients at and beside Pt. In our tests it moved some heavy elements' by next to nothing, and Bi's in Bi₂Se₃ by over half.", "The gradients are those of the magnetic state, whose order, uneven filling of the orbitals or slight distortion can give a site a gradient or an asymmetry that the structure's symmetry forbids. Where it makes a site's atoms differ, the largest is given. An NQR line leaves out the hyperfine field of that order, which would split it.", "The remaining notes are on the crystal's structure and ground state.", "r²SCAN puts the magnetic metals Cr, Fe and Co too low in energy beside many of their compounds, so one that has been made can seem unstable, most of all where that element is among its competing phases.", "r²SCAN can give a metal moments that are too large, or that the real one lacks, and can choose the wrong order."], "caution": "Some of these results are doubtful; see the notes after them.", "values": {"sites": {"Fe": {"Vzz_1e21_V_per_m2": -3.35, "asymmetry": 0.0}, "Pd": {"Vzz_1e21_V_per_m2": -2.74, "asymmetry": 0.0, "isotope": "105Pd", "quadrupole_coupling_size_MHz": 43.8, "highest_NQR_line_MHz": 13.1}, "Pt1": {"Vzz_1e21_V_per_m2": 6.18, "asymmetry": 0.0, "Vzz_axis": "along c"}, "Pt2": {"Vzz_1e21_V_per_m2": 6.81, "asymmetry": 0.0, "Vzz_axis": "along c"}}}, "structure": {"cell": {"a": 2.752, "c": 26.713}, "sites": [["Fe", "3a", 0, 0, 0], ["Pd", "3a", 0, 0, 0.1667], ["Pt", "3a", 0, 0, 0.4113], ["Pt", "3a", 0, 0, 0.5887]], "relaxed_in": "r²SCAN", "starting_structure": "a calculated one from the Alexandria database"}, "ground_state": {"method": "r²SCAN", "program": "our DFT code", "energy_above_hull_meV_per_atom": 70, "magnetic_order": "ferromagnetic"}, "notes_on_the_results": {"notes": ["By Löwdin's projections in our DFT code, Pt1's d orbitals hold 9.00 electrons, and dxy + dx²−y² − (dxz + dyz)/2 − dz² is −0.07, with z along the axis of Vzz; Pt2's d orbitals hold 9.00 electrons, and dxy + dx²−y² − (dxz + dyz)/2 − dz² is −0.08, with z along the axis of Vzz. These counts move charge from anions to cations, so they compare only between sites with like neighbours, and to about 0.03 electron. A positive imbalance makes Vzz more positive, but uneven p orbitals, which aren't counted, often outweigh it.", "The gradient at Pd, Pt1 and Pt2 is what is left of large parts that cancel. In our repeats of gradients over 0.3 × 10²¹ V/m² that passed our other checks, our DFT code's and VASP's sizes differed by over a quarter at 3 of 36 sites of Pd.", "At Fe and Pd, a coarser mesh of k-points may change the gradient by up to a quarter, or by 0.04 × 10²¹ V/m² where it is small.", "We haven't compared a gradient at Pt1 and Pt2 with measurement, so the known error doesn't cover it.", "The remaining notes are on the crystal's structure and ground state.", "The crystal lies 70 meV per atom above another structure of this formula, one built by analogy with a form of FeNiPt₂, in space group P4/mmm."]}, "run_times": {"this_property": ["Our DFT code, r²SCAN single point with electric field gradients (4 atoms, 21,296 k-points, spin-polarised): 4.5 min on 16 vCPUs (Intel Xeon).", "Our DFT code, r²SCAN single point with electric field gradients on a coarser k-mesh as a check (4 atoms, 6,912 k-points, spin-polarised): 1.7 min on 4 vCPUs (Intel Xeon).", "Our DFT code, r²SCAN single point (4 atoms, 3,456 k-points, spin-polarised): 65 s on 4 vCPUs (AMD EPYC).", "Together these used 83 vCPU-minutes."]}}